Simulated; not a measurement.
{"formula": "MnFe4IrSi2", "space_group": "P-4m2", "property": "relaxed structure and formation energy", "method": {"name": "r²SCAN", "program": "dft", "known_error": "On magnetic metals in our tests, it missed measured formation enthalpies by 0.08 eV per atom and volumes by 2% on average. Its competing phases and elements may have used any of our builds. Put on one zero, their energies agreed within 0.13 meV per atom in nine of ten, but about one magnetic run in fifty ended in another state."}, "notes": ["A learned potential took the relaxation's first steps, and DFT finished it. No distortion of lower symmetry was looked for, except any that an order of spins or orbitals brings, so the crystal may be unstable against one.", "The values with spin–orbit coupling rest on a further run, with no atom moved and the spins started along c. All the others leave it out.", "The hull is built from a list of measured and predicted phases of these elements, in the same method. Most of those were relaxed by a learned potential and then loosely by DFT, which in a few left the potential's cell as it was.", "In our tests the cohesive energies of 22 transition metals missed by 0.4 eV per atom on average, and a compound carries its elements' errors in proportion.", "The states at the Fermi level are averaged over about 0.1 eV.", "A label such as Fe1 counts that element's sites, in the structure's order.", "Our list of phases has no other structure of this formula, so none was compared.", "r²SCAN puts the magnetic metals Cr, Fe and Co too low in energy beside many of their compounds, so one that has been made can seem unstable, most of all where that element is among its competing phases. In our tests, the formation energies of CoSb, Co₂P, Zr₂Co, HfCo₂, FeGe, FeSi and Cr₃Si lay about 0.1 to 0.2 eV per atom above measured ones, but those of Pt's alloys with Cr or Fe (CrPt₃, FePt, FePt₃ and Fe₃Pt) lay about as far below.", "r²SCAN can give a metal moments that are too large, or that the real one lacks, and can choose the wrong order."], "structure": {"cell": {"a": 4.098, "c": 5.634}, "sites": [["Mn", "1a", 0, 0, 0], ["Fe", "1b", 0.5, 0.5, 0], ["Fe", "1d", 0, 0, 0.5], ["Fe", "2g", 0, 0.5, 0.2376], ["Ir", "1c", 0.5, 0.5, 0.5], ["Si", "2g", 0, 0.5, 0.7531]], "relaxed_in": "r²SCAN", "before_relaxation": {"source": "a calculated one from the Open Quantum Materials Database", "space_group": "P-4m2", "cell": {"a": 4.039, "c": 5.723}, "sites": [["Mn", "1a", 0, 0, 0], ["Fe", "1b", 0.5, 0.5, 0], ["Fe", "1d", 0, 0, 0.5], ["Fe", "2g", 0, 0.5, 0.234], ["Ir", "1c", 0.5, 0.5, 0.5], ["Si", "2g", 0, 0.5, 0.758]]}}, "values": {"formation_energy_eV_per_atom": -0.281, "energy_above_hull_meV_per_atom": 100, "cohesive_energy_eV_per_atom": 5.07, "band_gap_eV": 0.0, "states_at_fermi_level_per_eV_per_atom": 0.46, "unenhanced_sommerfeld_coefficient_mJ_per_K2_per_mol_of_atoms": 1.09, "density_g_per_cm3": 9.24, "volume_Å3_per_atom": 11.83, "magnetic_order": "ferromagnetic", "kind_of_order_is_decided_in_this_method": true, "net_moment_μB_per_formula_unit": 12.13, "formation_energy_with_spin_orbit_eV_per_atom": -0.278, "band_gap_with_spin_orbit_eV": 0.0, "states_at_fermi_level_with_spin_orbit_per_eV_per_atom": 0.47, "dimensions_of_bonding": 3, "is_polar": false, "nearest_neighbours_Å": {"Fe–Fe": 2.45, "Mn–Fe": 2.45, "Fe–Si": 2.48, "Mn–Si": 2.48, "Ir–Si": 2.5}, "neighbours": {"Mn": "10 Fe (4 at 2.45, 2 at 2.82 and 4 at 2.90 Å) and 4 Si at 2.48 Å", "Fe1": "4 Fe at 2.45 Å, 4 Si at 2.48 Å, 2 Ir at 2.82 Å and 4 Mn at 2.90 Å", "Fe2": "4 Si at 2.50 Å, 4 Fe at 2.53 Å, 2 Mn at 2.82 Å and 4 Ir at 2.90 Å", "Fe3": "2 Mn at 2.45 Å, 4 Fe (2 at 2.45 and 2 at 2.53 Å), 2 Ir at 2.53 Å and 6 Si (1 at 2.73 and 5 at 2.90 Å)", "Ir": "4 Si at 2.50 Å and 10 Fe (4 at 2.53, 2 at 2.82 and 4 at 2.90 Å)", "Si": "2 Mn at 2.48 Å, 10 Fe at 2.48 to 2.90 Å and 2 Ir at 2.50 Å"}, "lowest_mixture_of_other_formulas": [{"formula": "MnIrSi", "space_group": "Pnma", "share_of_atoms": 0.375, "formation_energy_eV_per_atom": -0.715, "structure_is_from": "the Materials Project"}, {"formula": "Fe3Si", "space_group": "Pm-3n", "share_of_atoms": 0.357, "formation_energy_eV_per_atom": -0.217, "structure_is_from": "our own calculations"}, {"formula": "Fe13Si2", "space_group": "C2/m", "share_of_atoms": 0.268, "formation_energy_eV_per_atom": -0.133, "structure_is_by_analogy": true}], "energy_above_that_mixture_meV_per_atom": 100}, "notes_on_the_results": {"notes": ["The formation energy is relative to antiferromagnetic δ-Mn (lower in r²SCAN than its usual form), ferromagnetic bcc Fe, fcc Ir and diamond Si.", "The Fe₃Si in the mixture lies 15 meV per atom below a measured form, which is in space group Fm-3m (COD 9015475)."]}, "run_times": {"relaxation_and_ground_state": ["The learned potential PET-OMat, first guess at the structure, which DFT may not use (8 atoms): 9 s on 4 vCPUs (AMD EPYC).", "r²SCAN single point, 20 runs (8 atoms): from 7 s (360 k-points, light settings) to 26 s (864 k-points, spin-polarised) on 4 vCPUs, summing to 3.9 min.", "r²SCAN single point, 6 runs (16 atoms, spin-polarised): from 10 s (196 k-points, light settings) to 25 s (432 k-points) on 16 vCPUs (AMD EPYC), summing to 94 s.", "r²SCAN relaxation, 3 runs (spin-polarised): from 19 s (8 atoms, 392 k-points, 10 steps) to 45 s (16 atoms, 200 k-points, 9 steps) on 16 vCPUs (AMD EPYC), summing to 90 s.", "r²SCAN single point with band energies (8 atoms, 864 k-points, bands at 205 k-points, spin-polarised): 21 s on 16 vCPUs (AMD EPYC).", "r²SCAN single point with density of states (8 atoms, 245 k-points, 1,960-point k-mesh for the density of states, spin-polarised): 12 s on 16 vCPUs (AMD EPYC).", "r²SCAN+SOC single point with density of states (8 atoms, 245 k-points, 1,960-point k-mesh for the density of states): 25 s on 16 vCPUs (AMD EPYC).", "Together these used 81 vCPU-minutes."]}}